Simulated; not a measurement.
{"title": "H* + H* → H₂(g), at two neighbouring top atoms (Si–H and Si–H) on H-covered 4H-SiC(0001)", "sort": "recombinative desorption", "process": "epitaxy on 4H-SiC from the vapour, or its doping, pretreatment or contamination", "equation": "H* + H* → H₂(g)", "surface": "H-covered 4H-SiC(0001): the face that ends in Si. Each dangling bond bears H. The site is two neighbouring top atoms (Si and Si), which each bear H. In the equation, * marks a group on the surface.", "series": [{"series": "recombinative desorption, as the crystal changes (reaction: H* + H* → H₂(g); face: (0001); cover of the other sites: H; site: two neighbouring top atoms)", "what_changes": "the crystal", "here": "4H-SiC, at two neighbouring top atoms (Si–H and Si–H)"}, {"series": "recombinative desorption, as the reaction changes (crystal: 4H-SiC; face: (0001); cover of the other sites: H; site: two neighbouring top atoms)", "what_changes": "the reaction", "here": "H* + H* → H₂(g), at two neighbouring top atoms (Si–H and Si–H)"}, {"series": "recombinative desorption, as the face changes (reaction: H* + H* → H₂(g); crystal: 4H-SiC; cover of the other sites: H)", "what_changes": "the face", "here": "(0001), at two neighbouring top atoms (Si–H and Si–H)"}], "method": {"slab": "The slab has 8 atomic layers, and was built at the bulk's r²SCAN+rVV10 lattice constants. Its lowest two layers are held, as is the underside's ending of H. The top's reconstruction and cover were chosen, and weren't tested against others. For this record DFT relaxed all but the 36 held atoms of the slab's 120 (Si₄₈C₄₈H₂₄), in a periodic cell of 10.65 by 10.65 Å at 120° (0.98 nm²) that is 25 Å high.", "dft": "Plane-wave PAW DFT in our DFT code, with a cutoff of 510 eV (around which the plane waves fade out), a 2×2 mesh of k-points shifted from Γ by 0.5 and 0.5 of a step, Gaussian smearing of 0.02 eV and a dipole correction. Each gas is one molecule in a box, at the same cutoff. Structures were converged on r²SCAN+rVV10's own forces, to 0.03 eV/Å unless a doubt says otherwise, by our optimiser, in which a learned potential only chooses the next point. Each energy is then a single point with a search for lower electronic states, magnetic ones included. The values in HSE06-D3(BJ), rev-vdW-DF2, RPBE and ωB97M-V are such single points on r²SCAN+rVV10's structures, and not those methods' own minima or saddles. RPBE has no dispersion term, so can put a state that dispersion binds, as it does a large adsorbed molecule, far too high.", "search": "Paths were searched with the potential PET-MAD (PET-MAD-S 1.6, learned from r²SCAN without spin), with D3(BJ) added. From 1 choice of reacting atoms it relaxed 95 poses with the bonds half made, tried to climb from 1 of them to saddles, and drove the bonds from 10 other starts, and found 11 paths, repeats included. 2 of the lowest paths were then tried in DFT. The record gives one that runs downhill from the gas if there is one, and otherwise the lowest, preferring those without side reactions. Each saddle has a negative curvature in DFT, and was followed down on both sides. A lower path, or another reaction altogether, may exist.", "zero_point_terms": "They are harmonic, from the vibrations of 9 atoms at and around the reacting bonds, with all the others held. Each is for r²SCAN+rVV10's own states, and needn't suit a method whose value is between others.", "warnings": "The optimiser's points go through the program's interface for dynamics, which can warn of a trajectory's energy whenever the search jumps to an unrelated structure. A real change of electronic state at a given structure shows against its single point, and is then listed as a doubt."}, "known_errors": ["This sort of step missed our check against measurements. Against 6 measured barriers to the desorption of H₂ from Si, Ge and diamond, and of HCl and HBr from Ge, with zero-point terms added and the lowest of our mechanisms for each, r²SCAN+rVV10 was off by 0.33 eV on average (15% of their mean size), and too high in 4. On the same structures the error was 0.34 eV (15%) in HSE06-D3(BJ), 0.43 eV (19%) in rev-vdW-DF2, 0.49 eV (21%) in RPBE. Of 8 differences over 0.3 eV between those cases, r²SCAN+rVV10 had the right sign in 8, and was off by 0.63 eV (39%) on average. Most of the references rest on desorption peaks with an assumed prefactor, and are uncertain by about 15%. The largest misses, on diamond, are each for one mechanism. ", "In 94 random steps of this kind, a second search with two to four times the tries found a path more than 0.1 eV lower, or one with no barrier, in 6, where barriers averaged 1.0 eV. Six slower ones hadn't ended, and neither search can find a mechanism that wasn't among its routes.", "On our structures, mostly of non-metals, VASP's single points repeated 133 of r²SCAN+rVV10's barriers to 0.008 eV on average (1% of their mean size), and 159 reaction energies to 0.012 eV (1%). A finer k-mesh moved such values by under 0.01 eV on average (under 1%), and by 0.17 eV at most.", "Energies are electronic ones, extrapolated to no smearing, with no zero-point, thermal or entropy terms and no spin–orbit coupling. They hold for this slab and coverage, and the slab's size wasn't varied for this case."], "doubts": ["Some of these results are doubtful; see the notes after them."], "reacting_bonds": {"site_and_mechanism": "the two groups join and leave", "bonds_to_form": ["H119–H120"], "bonds_to_break": ["Si5–H119", "Si1–H120"]}, "outcome": "One saddle was found on the path.", "values": [{"quantity": "barrier", "definition": "The energy of the saddle less that of the surface before the step.", "eV": {"r²SCAN+rVV10": 3.16, "HSE06-D3(BJ)": 3.32, "rev-vdW-DF2": 3.07, "RPBE": 2.96, "ωB97M-V": 3.63}, "agreement": "The slab's 4 methods with dispersion span 0.56 eV, or 18% of r²SCAN+rVV10's value.", "zero_point_term_to_add_eV": {"r²SCAN+rVV10": -0.15}}, {"quantity": "reverse barrier", "definition": "The energy of the saddle less that of the path's end.", "eV": {"r²SCAN+rVV10": 0.02, "HSE06-D3(BJ)": 0.01, "rev-vdW-DF2": -0.02, "RPBE": 0.09, "ωB97M-V": 0.03}, "agreement": "The slab's 4 methods with dispersion lie on both sides of zero, and span 0.05 eV.", "zero_point_term_to_add_eV": {"r²SCAN+rVV10": 0.03}}, {"quantity": "largest rise", "definition": "Each method's own largest rise from one state to a later one, between the reactants and the products, among the states that it calculated. In r²SCAN+rVV10 it's from the surface before the step to the products apart.", "eV": {"r²SCAN+rVV10": 3.17, "HSE06-D3(BJ)": 3.36, "rev-vdW-DF2": 3.13, "RPBE": 2.96, "ωB97M-V": 3.65}, "agreement": "The slab's 4 methods with dispersion span 0.52 eV, or 16% of r²SCAN+rVV10's value.", "zero_point_term_to_add_eV": {"r²SCAN+rVV10": -0.21}}, {"quantity": "reaction energy", "definition": "The energy of the products apart less that of the surface before the step. It's negative where the step releases energy. The surface after is the lowest of 2 relaxed forms.", "eV": {"r²SCAN+rVV10": 3.17, "HSE06-D3(BJ)": 3.36, "rev-vdW-DF2": 3.13, "RPBE": 2.85, "ωB97M-V": 3.65}, "agreement": "The slab's 4 methods with dispersion agree on the sign, and span 0.52 eV, or 16% of r²SCAN+rVV10's value. RPBE, without dispersion, has the same sign as r²SCAN+rVV10.", "zero_point_term_to_add_eV": {"r²SCAN+rVV10": -0.21}}, {"quantity": "reaction energy before anything leaves", "definition": "The energy of the path's end less that of the surface before the step.", "eV": {"r²SCAN+rVV10": 3.14, "HSE06-D3(BJ)": 3.31, "rev-vdW-DF2": 3.09, "RPBE": 2.88, "ωB97M-V": 3.61}, "agreement": "The slab's 4 methods with dispersion agree on the sign, and span 0.52 eV, or 17% of r²SCAN+rVV10's value. RPBE, without dispersion, has the same sign as r²SCAN+rVV10.", "zero_point_term_to_add_eV": {"r²SCAN+rVV10": -0.19}}, {"quantity": "desorption energy of what leaves", "definition": "The energy of the products apart less that of the path's end. It includes the surface's relaxation afterwards, and no barrier to it was searched for.", "eV": {"r²SCAN+rVV10": 0.03, "HSE06-D3(BJ)": 0.06, "rev-vdW-DF2": 0.04, "RPBE": -0.03, "ωB97M-V": 0.04}, "agreement": "The slab's 4 methods with dispersion agree on the sign, and span 0.03 eV.", "zero_point_term_to_add_eV": {"r²SCAN+rVV10": -0.02}}], "rate_constants": {"about": "log₁₀ of rates in s⁻¹ over one saddle at one site, by harmonic transition-state theory. Each takes its method's energies, and r²SCAN+rVV10's quantum vibrations of the atoms that the zero-point terms cover, with those under 50 cm⁻¹ raised to that. The spread is that of the methods with dispersion. It isn't the whole error, since tunnelling, other paths, anharmonic motion and the other atoms' entropy are left out. None is given where a barrier is too low for the theory, or from a molecule that the method binds by under 3kT. They haven't been checked against measurements, and aren't rates of growth or etching.", "tables": [{"of": "From the surface before the step over the saddle.", "rates": [{"celsius": 1100, "log10_per_second": {"r²SCAN+rVV10": 3.9, "HSE06-D3(BJ)": 3.3, "rev-vdW-DF2": 4.2, "RPBE": 4.6, "ωB97M-V": 2.1}, "spread_in_decades": 2.1}, {"celsius": 1350, "log10_per_second": {"r²SCAN+rVV10": 5.7, "HSE06-D3(BJ)": 5.2, "rev-vdW-DF2": 6.0, "RPBE": 6.3, "ωB97M-V": 4.2}, "spread_in_decades": 1.8}, {"celsius": 1600, "log10_per_second": {"r²SCAN+rVV10": 7.0, "HSE06-D3(BJ)": 6.6, "rev-vdW-DF2": 7.3, "RPBE": 7.5, "ωB97M-V": 5.7}, "spread_in_decades": 1.6}]}]}, "notes": ["rev-vdW-DF2's values are less sure, since the program warned of the path's end (changed order).", "RPBE's values are less sure, since the program warned of the path's end (changed order)."], "states": {"about": "All of these are r²SCAN+rVV10's, unless a key names another method. An atom's number is its place in the cell, and a bonded neighbour is any atom within about 1.3 times the sum of the covalent radii, which at a saddle can be a mere contact. Energies count from the surface before the step, with any arriving gas far away. An imaginary wavenumber is from DFT's curvature along a direction that the optimiser's model gave, so its size is a lower limit. Stiff vibrations are the harmonic ones above 1300 cm⁻¹, of the atoms around the reacting bonds alone. Atoms' moments are Hirshfeld's. A slab's gap and edges are those of the whole thin slab at its k-points, surface states and underside included, so they aren't the material's own. Those points omit Γ, so they can overstate even the slab's gap, and serve only to compare states. Where a molecule has no bound empty level, its LUMO is a state of its box. The dipole is the whole cell's, and is positive where its positive end is on top.", "in_order": [{"state": "the surface before the step", "is": "a minimum", "energy_eV": 0.0, "lengths_Å": {"H119–H120": 3.07, "Si5–H119": 1.49, "Si1–H120": 1.49}, "stiff_vibrations_per_cm": [2168, 2175], "bonded_neighbours_Å": {"Si1": "H120 1.49, C15 1.88, C13 1.88, C23 1.88", "Si5": "H119 1.49, C18 1.88, C19 1.88, C15 1.88", "H119": "Si5 1.49", "H120": "Si1 1.49"}, "bader_charges_e": {"Si1": 2.86, "Si5": 2.86, "H119": -0.69, "H120": -0.69}, "gap_eV": {"r²SCAN+rVV10": 3.15, "HSE06-D3(BJ)": 3.76}, "band_edges_from_the_vacuum_eV": {"r²SCAN+rVV10": {"highest_filled": -6.18, "lowest_empty": -3.02}, "HSE06-D3(BJ)": {"highest_filled": -6.55, "lowest_empty": -2.79}}, "dipole_e_Å": -0.99}, {"state": "the path's start", "is": "a minimum", "energy_eV": 0.0, "lengths_Å": {"H119–H120": 3.07, "Si5–H119": 1.49, "Si1–H120": 1.49}}, {"state": "the saddle", "is": "a saddle", "energy_eV": 3.16, "lengths_Å": {"H119–H120": 0.76, "Si5–H119": 2.74, "Si1–H120": 2.76}, "angles_deg": {"Si5–H119–H120": 115, "Si1–H120–H119": 116}, "imaginary_wavenumber_per_cm": 190, "stiff_vibrations_per_cm": [4117], "bonded_neighbours_Å": {"Si1": "C23 1.87, C15 1.88, C13 1.88", "Si5": "C19 1.87, C15 1.88, C18 1.88", "H119": "H120 0.76", "H120": "H119 0.76"}, "bader_charges_e": {"Si1": 2.18, "Si5": 2.18, "H119": -0.02, "H120": -0.02}, "moments_muB": {"cell": 0.0, "Si1": 0.51, "Si5": -0.51}, "gap_eV": {"r²SCAN+rVV10": 1.74, "HSE06-D3(BJ)": 2.14}, "dipole_e_Å": -0.99}, {"state": "the path's end", "is": "a minimum", "energy_eV": 3.14, "lengths_Å": {"H119–H120": 0.74, "Si5–H119": 3.53, "Si1–H120": 3.59}, "stiff_vibrations_per_cm": [4389], "bonded_neighbours_Å": {"Si1": "C23 1.88, C15 1.88, C13 1.88", "Si5": "C19 1.88, C15 1.88, C18 1.88", "H119": "H120 0.74", "H120": "H119 0.74"}, "bader_charges_e": {"Si1": 2.17, "Si5": 2.17, "H119": -0.01, "H120": -0.01}, "moments_muB": {"cell": 2.0, "Si1": 0.59, "Si5": 0.59}, "gap_eV": {"r²SCAN+rVV10": 1.58, "HSE06-D3(BJ)": 2.0}, "dipole_e_Å": -1.0}, {"state": "the surface after the step", "is": "a minimum", "bonded_neighbours_Å": {"Si1": "C15 1.88, C13 1.88, C23 1.88", "Si5": "C15 1.88, C18 1.88, C19 1.88"}, "bader_charges_e": {"Si1": 2.16, "Si5": 2.16}, "moments_muB": {"cell": 2.0, "Si1": 0.61, "Si5": 0.61, "C15": 0.11}, "gap_eV": {"r²SCAN+rVV10": 1.68, "HSE06-D3(BJ)": 2.11}, "band_edges_from_the_vacuum_eV": {"r²SCAN+rVV10": {"highest_filled": -5.29, "lowest_empty": -3.61}, "HSE06-D3(BJ)": {"highest_filled": -5.54, "lowest_empty": -3.43}}, "dipole_e_Å": -1.01}, {"state": "the leaving gas", "is": "a molecule of H₂", "lengths_Å": {"H119–H120": 0.74}, "stiff_vibrations_per_cm": [4430], "bonded_neighbours_Å": {"H119": "H120 0.74", "H120": "H119 0.74"}, "bader_charges_e": {"H119": 0.0, "H120": 0.0}, "homo_lumo_gap_eV": {"r²SCAN+rVV10": 10.91, "HSE06-D3(BJ)": 11.49}}]}, "structures": {"about": "Positions in Å of the reacting groups and the atoms that hold them, with the vacuum along +z. The slab is periodic in its plane, so two bonded atoms may be printed a cell apart. The minima and saddles are r²SCAN+rVV10's.", "the path's start": "Si1 1.78 0.00 15.24; Si5 1.78 3.07 15.24; C13 3.55 0.00 14.62; C15 0.89 1.54 14.62; C18 3.55 3.07 14.62; C19 0.89 4.61 14.63; C23 0.89 -1.54 14.63; H119 1.78 3.07 16.73; H120 1.78 0.00 16.73", "the saddle": "Si1 1.77 -0.02 15.22; Si5 1.77 3.09 15.21; C13 3.56 0.00 14.63; C15 0.89 1.54 14.65; C18 3.56 3.08 14.63; C19 0.88 4.63 14.61; C23 0.88 -1.55 14.61; H119 1.74 1.94 17.70; H120 1.74 1.18 17.70", "the path's end": "Si1 1.77 -0.01 15.22; Si5 1.78 3.08 15.22; C13 3.56 0.00 14.63; C15 0.88 1.54 14.63; C18 3.56 3.08 14.63; C19 0.88 4.62 14.62; C23 0.88 -1.55 14.62; H119 1.58 1.96 18.56; H120 1.59 1.22 18.59"}, "notes_on_the_results": {"doubts": ["The total spin changes between the saddle and the path's end. The crossing between the spin states wasn't calculated, and may lie higher or slow the step.", "The single point of the path's end has a force of 0.10 eV/Å, where the run that made its structure had 0.01.", "The program warned of the electronic state or energy of the path's end (changed order)."]}, "run_times": ["relaxations with the learned potential PET-MAD and D3(BJ) (120 atoms): 16 s on 8 vCPUs (Intel Xeon).", "search for the step's paths with the learned potential PET-MAD and D3(BJ) (120 atoms): 814 s on 16 vCPUs (Intel Xeon).", "r²SCAN+rVV10 relaxation in our DFT code, with the learned potential PET-MAD choosing the steps, 4 runs (118 to 120 atoms): 25 to 445 s each on 16 vCPUs (AMD EPYC).", "r²SCAN+rVV10 single point in our DFT code, with a search for lower electronic states, 10 runs (118 to 120 atoms): 63 to 436 s each on 16 vCPUs (AMD EPYC, Intel Xeon, Intel Xeon 6975P-C).", "r²SCAN+rVV10 search for saddles and their ends in our DFT code, with the learned potential PET-MAD choosing the steps, 2 runs (120 atoms): 1,288 to 5,123 s each on 16 vCPUs (AMD EPYC, Intel Xeon).", "r²SCAN+rVV10 relaxation of a molecule in our DFT code, with the learned potential PET-MAD choosing the steps (2 atoms): 41 s on 8 vCPUs (Intel Xeon).", "r²SCAN+rVV10 single point of a molecule in our DFT code, with a search for lower electronic states (2 atoms): 58 s on 8 vCPUs (Intel Xeon).", "rev-vdW-DF2 single point of a molecule in our DFT code, with a search for lower electronic states (2 atoms): 10 s on 8 vCPUs (AMD EPYC).", "RPBE single point of a molecule in our DFT code, with a search for lower electronic states (2 atoms): 9 s on 8 vCPUs (Intel Xeon).", "HSE06-D3(BJ) single point of a molecule in our DFT code, with a search for lower electronic states (2 atoms): 14 s on 8 vCPUs (AMD EPYC).", "ωB97M-V single point of a molecule in our DFT code, with a search for lower electronic states (2 atoms): 32 s on 8 vCPUs (AMD EPYC).", "rev-vdW-DF2 single point in our DFT code, with a search for lower electronic states (120 atoms): 41 s on 16 vCPUs (AMD EPYC).", "RPBE single point in our DFT code, with a search for lower electronic states (120 atoms): 37 s on 16 vCPUs (AMD EPYC).", "HSE06-D3(BJ) single point in our DFT code, with a search for lower electronic states (120 atoms): 16 s on one H200.", "ωB97M-V single point in our DFT code, with a search for lower electronic states (120 atoms): 37 s on one H200.", "rev-vdW-DF2 single points on 3 structures in our DFT code, with a search for lower electronic states (120 atoms): 309 s on 16 vCPUs (AMD EPYC).", "RPBE single points on 3 structures in our DFT code, with a search for lower electronic states (120 atoms): 452 s on 16 vCPUs (Intel Xeon).", "HSE06-D3(BJ) single points on 3 structures in our DFT code, with a search for lower electronic states (120 atoms): 1,463 s on 16 vCPUs (Intel Xeon).", "ωB97M-V single points on 3 structures in our DFT code, with a search for lower electronic states (120 atoms): 11,501 s on 16 vCPUs (AMD EPYC 9755).", "r²SCAN+rVV10 force constants by finite differences in our DFT code, 4 runs (118 to 120 atoms): 345 to 1,997 s each on 16 vCPUs (AMD EPYC, Intel Xeon 6975P-C).", "r²SCAN+rVV10 force constants by finite differences in our DFT code (2 atoms): 26 s on 8 vCPUs (AMD EPYC)."]}